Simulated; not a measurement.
{"formula": "Pb2NiWO6", "space_group": "Fm-3m", "property": "effective masses", "method": {"name": "r²SCAN+U without spin–orbit coupling or phonons, as the bare bands' conductivity masses, averaged over each edge's carriers at 300 K", "program": "The DFT code and BoltzTraP2 26.3.1", "known_error": "We have no test on magnets, whose masses depend strongly on the functional and the U."}, "notes": ["The distance to the next band is the least at one k-point, among the states within 0.1 eV of the edge.", "The masses are averaged over magnetic domains.", "Spin–orbit coupling on its heavy atoms can change the masses markedly.", "The moments are held in their order, which a real crystal may have lost at 300 K. Another order, even of nearly the same energy, can halve or double a heavy mass.", "These masses can depend strongly on the U, and with the same U two codes differed by a quarter in one of our tests. Real carriers in such a crystal may hop as small polarons, which are left out.", "The remaining notes are on the crystal's structure and ground state.", "In our tests on oxides of divalent Mn or Ni, the gap in r²SCAN with a U was mostly too narrow, by up to 1.8 eV.", "With spin–orbit coupling a gap in r²SCAN+U is usually too narrow, so it needn't be nearer the real one than the gap without.", "r²SCAN+U can choose the wrong magnetic order, or give one to a crystal that really has none."], "structure": {"cell": {"a": 7.954}, "sites": [["Pb", "8c", 0.25, 0.25, 0.25], ["Ni", "4a", 0, 0, 0], ["W", "4b", 0.5, 0.5, 0.5], ["O", "24e", 0.2587, 0, 0]], "relaxed_in": "r²SCAN+U (U = 2.4 eV on Ni and 3 eV on W)", "starting_structure": "a calculated one from the Materials Cloud three-dimensional crystals database, as copied in the data set Massive Atomic Diversity"}, "values": {"electron_mass_mₑ": 2.4, "electron_density_of_states_mass_mₑ": 5.9, "effective_density_of_conduction_states_at_300_K_per_cm3": 3.6e+20, "distance_to_the_next_conduction_band_of_its_spin_eV": 0.0, "hole_mass_mₑ": 1.0, "hole_density_of_states_mass_mₑ": 2.8, "effective_density_of_valence_states_at_300_K_per_cm3": 1.1e+20, "distance_to_the_next_valence_band_of_its_spin_eV": 0.09}, "ground_state": {"method": "r²SCAN+U", "program": "dft", "energy_above_hull_meV_per_atom": 39, "magnetic_order": "antiferromagnetic"}, "notes_on_the_results": {"notes": ["Three bands of one spin meet at the conduction bottom.", "The magnetic cell is twice as large as the crystal's primitive cell. That folds the bands, so the next band can be the same one, brought from another wavevector."]}, "run_times": {"this_property": ["r²SCAN+U single point with band energies, 6 runs (20 atoms, 256 k-points, spin-polarised): from 18 s (bands at 32 k-points) to 55 s (bands at 320 k-points) on 16 vCPUs (AMD EPYC), summing to 3.8 min.", "BoltzTraP2, band interpolation and Boltzmann transport (20 atoms, 26 bands, 543 irreducible k-points): 35 s on 4 vCPUs (AMD EPYC).", "Together these used 63 vCPU-minutes."]}}